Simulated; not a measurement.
{"formula": "Sc5MgIn4", "space_group": "Pmmm", "property": "Bader charges", "method": {"name": "r²SCAN, with Bader's analysis of the density", "program": "our DFT code", "known_error": "In our tests on over 100 crystals, our DFT code's and VASP's mean charges of an element differed by 0.01 e in the median, and by about 0.3 e at most, in perchlorates, where our DFT code's match a calculation with all the electrons."}, "notes": ["Sites are numbered by element in the order of the structure's list, and are given only where an element's atoms differ by 0.05 e or more.", "A Bader charge is not an oxidation state: in a salt it's usually smaller, and in an alloy it also counts how the atoms share the space.", "Our own script averages the atoms' charges, and gives any maximum of the density on a bond between two like atoms of a non-metal or metalloid to those atoms.", "Electrons between the atoms, as in an electride, count as an atom's unless the density has a maximum there."], "caution": "Some of these results are doubtful; see the notes after them.", "values": {"mean_charges_e": {"Sc": 1.2, "Mg": null, "In": -1.45}, "charges_of_unlike_sites_e": {"Sc1": 1.26, "Sc2": 1.27, "Sc3": 1.09, "In1": -1.28, "In2": -1.62}, "mean_basin_volumes_Å3": {"Sc": 14.6, "Mg": 18.9, "In": 32.5}, "electrons_outside_the_atoms_per_formula_unit": null}, "structure": {"cell": {"a": 3.255, "b": 4.313, "c": 15.997}, "sites": [["Sc", "1a", 0, 0, 0], ["Sc", "2q", 0, 0, 0.1977], ["Sc", "2q", 0, 0, 0.3961], ["Mg", "1h", 0.5, 0.5, 0.5], ["In", "2t", 0.5, 0.5, 0.0997], ["In", "2t", 0.5, 0.5, 0.3003]], "relaxed_in": "r²SCAN", "starting_structure": "a calculated one from the Alexandria database"}, "ground_state": {"method": "r²SCAN", "program": "our DFT code", "energy_above_hull_meV_per_atom": 26, "magnetic_order": "antiferromagnetic", "kind_of_order_is_decided_in_this_method": false}, "notes_on_the_results": {"notes": ["The density has maxima away from the nuclei, whose 0.29 electrons per formula unit belong to no atom.", "Some are so faint that a small change of the density could remove them. Mg has +0.11 e with them and about −0.18 without, so its charge is not settled.", "The remaining notes are on the crystal's structure and ground state.", "The crystal's relaxation began in space group P4/mmm with 10 atoms in the primitive cell, and didn't keep that symmetry.", "The magnetic order is undecided, since the lowest states are too close to rank with confidence. DFT often gives a metal weak moments that the real one lacks, so this one's may not be real."]}, "run_times": {"this_property": ["Our DFT code, r²SCAN single point with Bader charges (20 atoms, 200 k-points, spin-polarised): 62 s on 16 vCPUs (AMD EPYC)."]}}